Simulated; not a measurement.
{"formula": "Mg2VCo5B2", "space_group": "P4/mbm", "property": "magnetic ground state among collinear orders", "method": {"name": "r²SCAN", "program": "dft", "known_error": "On metals of V to Ni other than oxides and halides in our tests, it told rightly whether a magnet has a net moment or is an antiferromagnet in 82 of 96, made strong magnets' net moments 14% too large on average, and gave moments to 13 of 22 that have no magnetic order. Its competing phases and elements may have used any of our builds. Put on one zero, their energies agreed within 0.13 meV per atom in nine of ten, but about one magnetic run in fifty ended in another state."}, "notes": ["The moments are spins alone, and a site's is that within a sphere whose radius is about 0.4 of its atom's shortest bond.", "A label such as Co1 counts that element's sites, in the structure's order.", "The polarisation is averaged over about 0.1 eV.", "Moments that are too large can reverse the polarisation's sign, as they do in iron.", "r²SCAN puts the magnetic metals Cr, Fe and Co too low in energy beside many of their compounds, so one that has been made can seem unstable, most of all where that element is among its competing phases.", "In our tests r²SCAN made most magnetic metals' net moments too large, a few by over half. A weak moment can be several times too large, and even a large one may not be real."], "caution": "Some of these results are doubtful; see the notes after them.", "values": {"magnetic_order": "ferrimagnetic", "kind_of_order_is_decided_in_this_method": false, "net_moment_μB_per_formula_unit": 0.1, "magnetisation_T": 0.011, "site_moments_μB": {"V": [0.07, 0.01], "Co1": [0.42, 0.39], "Co2": {"from": -0.55, "to": 0.53}}, "spin_polarisation_at_fermi_level_percent": 7, "list_of_orders": [{"order": "the ground state's order (spins opposed in 5/8 of the Co1–Co2 pairs at 2.53 Å and 5/8 at 4.18 Å)", "energy_meV_per_magnetic_atom": -1.5}, {"order": "spins opposed in 3/4 of the Co1–Co2 pairs at 2.53 Å and 1/4 at 4.18 Å", "energy_meV_per_magnetic_atom": -1.5}, {"order": "spins opposed in 5/8 of the Co1–Co2 pairs at 2.53 Å and 3/8 at 4.18 Å", "energy_meV_per_magnetic_atom": -1.4}, {"order": "spins opposed in all of the Co2–V pairs at 2.41 Å, 5/8 of the Co1–Co2 pairs at 2.53 Å and 5/8 at 4.18 Å", "energy_meV_per_magnetic_atom": -1.1}, {"order": "spins opposed in all of the Co2–V pairs at 2.41 Å, all of the Co1–Co2 pairs at 2.53 Å and all at 4.18 Å (0.2 μB on V and 0.3 μB on Co)", "energy_meV_per_magnetic_atom": 0}]}, "structure": {"cell": {"a": 8.664, "c": 2.802}, "sites": [["Mg", "4g", 0.1765, 0.6765, 0], ["V", "2a", 0, 0, 0], ["Co", "2c", 0, 0.5, 0.5], ["Co", "8j", 0.0683, 0.2164, 0.5], ["B", "4g", 0.3795, 0.8795, 0]], "relaxed_in": "r²SCAN", "starting_structure": "a calculated one from the Alexandria database"}, "ground_state": {"method": "r²SCAN", "program": "dft", "energy_above_hull_meV_per_atom": 107}, "notes_on_the_results": {"notes": ["Another order lies about as low in the rougher runs, and the net moment is small, so the kind of order isn't decided.", "By their coarse meshes of k-points, the list's energies can be several meV off.", "Spins are opposed in 5/8 of the Co1–Co2 pairs at 2.53 Å and in 3/4 of the Co2–Co2 pairs at 2.64 Å. DFT often gives a metal weak moments that the real one lacks, so this one's may not be real.", "This is the lowest state found from 79 collinear starts. The list's distances and energies, per Co, are from rougher runs with fewer k-points, on the structure relaxed from parallel spins. With the two compared states relaxed and with the full k-points, this state lies 1.3 meV per Co below the state that parallel spins led to. Some spins of a parallel start turned over by themselves, so there is no relaxed parallel state to compare with. The list leaves out further states, from −1.3 up."]}}